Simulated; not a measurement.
{"material": "Hf₂Cu on AlGaSb₂(001)", "family": "metallic compounds on III–V and II–VI semiconductors", "design": {"semiconductor": "AlGaSb2", "face": "(001)", "contact": "Hf2Cu"}, "name": "Hf₂Cu on AlGaSb₂(001)", "semiconductor": "AlGaSb2", "semiconductor_face": "(001)", "contact": "Hf2Cu", "contact_structure": "relaxed from COD 1524980", "contact_space_group": "I4/mmm", "spin": "none, so any magnetic order is left out", "terminating_element": null, "segregated_element": null, "method": "Periodic cells of alternating semiconductor and contact, each with two interfaces and its own orientation of the contact, which takes the strain. The learned potential PET-MAD chose each cell's endings and arrangement. Our DFT code then relaxed all but the semiconductor's middle in r²SCAN (PAW, 480 eV). A barrier joins r²SCAN's Fermi level to the bulk's HSE06 band edges through the electrostatic potential in that middle, with spin–orbit coupling in the valence edge. It and the interface energy are means of the cell's two interfaces. The interface energy is against the bulk semiconductor and the strained contact, whose strain energy is the learned potential's, at the chemical potentials given, which are in the middle of any range that is left free, and against the pure element for any added atoms. That with no reservoir has each cell at the potentials that favour it least, of those that the two crystals allow with the difference between the two mixed elements held as given. A relaxation has settled once its forces are under 0.12 eV/Å and the next step promises under 0.03 eV, or once they are under 0.35 eV/Å and two steps have gained under 0.03 eV.", "check_against_measurements": {"summary": "This method failed its comparison with measurements on such contacts. Against 47 published barriers of cleanly laid contacts on III–V crystals, nearly all pure metals and two on an antimony-covered face, it was 0.30 eV off (root mean square), and 0.19 eV too low on average. The difference between two contacts on one crystal was 0.22 eV off, which is worse than the 0.17 eV of predicting none, though the difference between two semiconductors under one metal did beat that. These compounds, the ordered alloys and interface energies are unchecked. So these values are this method's, and aren't known to be a real contact's.", "properties": {}}, "notes": ["every interface is clean and at 0 K; the search lets the outer 3 to 4 Å of each crystal mix, which for a reactive metal can take up most or all of the contact, as that may be only 11 Å thick", "the search is short and can miss the lowest arrangement, and the barriers have no image lowering or band bending", "the k-mesh is shifted to leave out the zone's centre, so states at a band's very edge aren't sampled; a negative barrier means that the Fermi level lies in the band, and its size is rough", "VASP supplied the band edges' small steps from the k-mesh to the true extrema, and the spin–orbit shift", "the two mixed elements' chemical potentials differ as the energies of formation of AlSb and GaSb do, or as nearly as the contact allows", "AlGaSb₂ is an ordered crystal, which stands for the alloy with equal parts", "a parent compound's calculated gap is 0.2 to 0.4 eV too narrow, so this crystal's is probably narrower than the real alloy's"], "caution": "Some of these results are doubtful; see the notes after them.", "electron_barrier_eV": 0.28, "hole_barrier_eV": 0.56, "hse06_band_gap_eV": 0.85, "interface_energy_J_per_m2": 0.06, "interface_energy_with_no_reservoir_J_per_m2": 0.21, "values_are": "means over the cells", "cells_without_a_result": 0, "barrier_standard_error_eV": 0.14, "barrier_standard_error_is": "from the 0.14 eV by which such a contact's cells usually scatter", "chemical_potentials_against_the_elements_eV": {"Al": -0.3, "Ga": -0.23, "Sb": -0.23, "Hf": -0.12, "Cu": -0.23}, "cells": [{"contact_face": "(001)", "contact_strains_percent": [-2.4, -2.4], "area_angstrom2": 38.0, "formula": "Al8Cu9Ga8Hf22Sb17", "electron_barrier_eV": 0.28, "hole_barrier_eV": 0.56, "interface_energy_J_per_m2": 0.06, "rough_electron_barriers_at_the_semiconductors_upper_and_lower_faces_from_the_field_in_its_middle_eV": [0.34, 0.22], "k_mesh": [4, 4, 1], "largest_force_eV_per_angstrom": 0.053, "relaxation_settled": true, "thickest_mixed_layer_angstrom": 1.7, "contact_atoms": 31, "contact_atoms_over_3.6_angstrom_from_the_semiconductors": 20, "structure_from_the_learned_potential": {"lattice_angstrom": [[4.358, 4.358, 0.0], [-4.358, 4.358, 0.0], [2.114, 2.168, 39.839]], "species": ["Hf", "Hf", "Hf", "Hf", "Hf", "Hf", "Hf", "Hf", "Al", "Al", "Sb", "Sb", "Sb", "Sb", "Ga", "Ga", "Sb", "Sb", "Al", "Al", "Sb", "Sb", "Ga", "Ga", "Sb", "Sb", "Al", "Al", "Sb", "Sb", "Ga", "Ga", "Sb", "Sb", "Al", "Al", "Sb", "Sb", "Ga", "Cu", "Hf", "Hf", "Sb", "Ga", "Hf", "Hf", "Hf", "Hf", "Cu", "Cu", "Cu", "Cu", "Hf", "Hf", "Hf", "Hf", "Hf", "Hf", "Hf", "Hf", "Cu", "Cu", "Cu", "Cu"], "cartesian_positions_angstrom": [[2.182, 4.355, -16.125], [-2.177, 4.377, -16.125], [0.017, 2.186, -16.102], [-0.011, 6.546, -16.103], [2.183, 6.542, -13.97], [4.361, 4.363, -13.917], [0.005, 4.364, -13.92], [2.183, 2.183, -13.88], [0.016, 6.539, -11.8], [-0.014, 2.184, -11.801], [-2.176, 4.281, -11.729], [2.181, 4.438, -11.728], [-0.67, 6.54, -9.163], [0.669, 2.18, -9.168], [-0.0, 0.003, -7.727], [-0.001, 4.358, -7.728], [2.179, 4.358, -6.152], [-2.179, 4.358, -6.152], [2.179, 2.179, -4.608], [2.179, 6.537, -4.608], [0.0, 6.537, -3.064], [0.0, 2.179, -3.064], [0.0, 0.0, -1.532], [0.0, 4.358, -1.532], [2.179, 4.358, 0.0], [-2.179, 4.358, 0.0], [2.179, 2.179, 1.544], [2.179, 6.537, 1.544], [0.0, 6.537, 3.088], [0.0, 2.179, 3.088], [0.0, 0.0, 4.62], [0.0, 4.358, 4.62], [2.179, 4.358, 6.152], [-2.179, 4.358, 6.152], [2.16, 2.166, 7.687], [2.16, 6.551, 7.688], [-0.023, 2.003, 9.233], [-0.023, 6.7, 9.233], [0.322, 4.352, 10.506], [4.191, 4.352, 10.869], [-0.048, 2.279, 12.316], [-0.048, 6.427, 12.316], [-2.232, 4.357, 12.422], [2.123, 4.356, 12.55], [4.265, 4.355, 14.44], [2.117, 6.541, 14.537], [2.118, 2.166, 14.536], [-0.025, 4.354, 14.652], [-0.072, 2.05, 16.293], [-2.366, 4.353, 16.279], [2.25, 4.351, 16.286], [-0.072, 6.664, 16.293], [2.115, 2.176, 18.049], [-0.065, 4.356, 18.011], [4.299, 4.354, 18.111], [2.115, 6.532, 18.049], [-0.063, 2.193, 20.218], [-2.226, 4.355, 20.216], [2.101, 4.355, 20.214], [-0.062, 6.517, 20.218], [2.115, 6.533, 21.986], [4.292, 4.355, 21.955], [-0.064, 4.355, 22.019], [2.115, 2.178, 21.984]]}, "structure_relaxed_in_r2scan": {"lattice_angstrom": [[4.358, 4.358, 0.0], [-4.358, 4.358, 0.0], [2.114, 2.172, 39.87]], "species": ["Hf", "Hf", "Hf", "Hf", "Hf", "Hf", "Hf", "Hf", "Al", "Al", "Sb", "Sb", "Sb", "Sb", "Ga", "Ga", "Sb", "Sb", "Al", "Al", "Sb", "Sb", "Ga", "Ga", "Sb", "Sb", "Al", "Al", "Sb", "Sb", "Ga", "Ga", "Sb", "Sb", "Al", "Al", "Sb", "Sb", "Ga", "Cu", "Hf", "Hf", "Sb", "Ga", "Hf", "Hf", "Hf", "Hf", "Cu", "Cu", "Cu", "Cu", "Hf", "Hf", "Hf", "Hf", "Hf", "Hf", "Hf", "Hf", "Cu", "Cu", "Cu", "Cu"], "cartesian_positions_angstrom": [[2.179, 4.364, -16.138], [-2.179, 4.356, -16.138], [0.029, 2.181, -16.125], [-0.03, 6.539, -16.124], [2.18, 6.539, -13.964], [4.359, 4.361, -13.91], [0.001, 4.359, -13.91], [2.18, 2.181, -13.869], [0.017, 6.539, -11.766], [-0.014, 2.181, -11.767], [-2.18, 4.256, -11.638], [2.179, 4.464, -11.638], [-0.667, 6.538, -9.137], [0.666, 2.18, -9.138], [0.0, 0.0, -7.711], [-0.0, 4.358, -7.711], [2.179, 4.358, -6.152], [-2.179, 4.358, -6.152], [2.179, 2.179, -4.608], [2.179, 6.537, -4.608], [0.0, 6.537, -3.064], [0.0, 2.179, -3.064], [0.0, 0.0, -1.532], [0.0, 4.358, -1.532], [2.179, 4.358, 0.0], [-2.179, 4.358, 0.0], [2.179, 2.179, 1.544], [2.179, 6.537, 1.544], [0.0, 6.537, 3.088], [0.0, 2.179, 3.088], [0.0, 0.0, 4.62], [0.0, 4.358, 4.62], [2.179, 4.358, 6.152], [-2.179, 4.358, 6.152], [2.164, 2.162, 7.692], [2.164, 6.553, 7.692], [-0.018, 2.012, 9.231], [-0.018, 6.697, 9.231], [0.385, 4.354, 10.461], [4.163, 4.354, 10.882], [-0.049, 2.319, 12.305], [-0.049, 6.389, 12.305], [-2.251, 4.354, 12.427], [2.136, 4.354, 12.573], [4.265, 4.354, 14.438], [2.112, 6.538, 14.515], [2.112, 2.17, 14.515], [-0.032, 4.354, 14.655], [-0.061, 2.038, 16.307], [-2.368, 4.353, 16.277], [2.255, 4.353, 16.294], [-0.062, 6.67, 16.306], [2.117, 2.18, 18.044], [-0.066, 4.354, 18.014], [4.302, 4.353, 18.117], [2.117, 6.527, 18.044], [-0.061, 2.189, 20.212], [-2.224, 4.353, 20.232], [2.102, 4.353, 20.23], [-0.061, 6.518, 20.212], [2.112, 6.533, 22.009], [4.3, 4.353, 21.944], [-0.063, 4.353, 22.053], [2.113, 2.174, 22.008]]}}], "notes_on_the_results": {"notes": ["in its cell the two crystals have mixed, so the interface isn't abrupt: the barrier there is that of the mixed layer found, and not of the contact's own crystal and face, and the interface energy includes the heat of that reaction, as far as this thin cell and short search let it go", "the search could add or remove atoms at the chemical potentials given, as if from a reservoir, and the interface energy includes what that gained; had the two crystals been their only source, with pure elements left over or the alloy's proportions shifted, the same cells would give 0.21 J/m², or less if those elements reacted in turn", "along (001) this ordered alloy is a stack of pure planes, and the search tried only three of each face's four endings, so which parent compound's layer meets the contact, and a surplus of up to a plane, may come from that limit or from only a slight preference"]}, "run_times": ["structure search with the learned potential PET-MAD (64 atoms): 417 s on 16 vCPUs (AMD EPYC).", "r²SCAN relaxation in our DFT code (64 atoms): 83 s on 16 vCPUs (AMD EPYC).", "r²SCAN single point in our DFT code (64 atoms): 261 s on 16 vCPUs (AMD EPYC)."]}